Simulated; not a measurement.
{"property": "capture of carriers at a defect's level", "host": "β-Ga₂O₃", "formula": "Ga2O3", "space_group": "C2/m", "defect": "Re on a site of Ga", "symbol": "Re_Ga", "level": "(+3/+2)", "lies_on": "site 2 of Ga's 2 kinds (6 O at a mean 2.00 Å in the crystal)", "series": ["Capture at the levels of Re_Ga in β-Ga₂O₃", "Capture at the (+3/+2) level of Re_Ga in β-Ga₂O₃, alone and with a neighbouring defect", "Capture at the (+3/+2) level of defects on a site of Ga in β-Ga₂O₃", "Capture at the (+3/+2) level of Re on a cation's site, in several hosts"], "method": "Every value is calculated by DFT, and not measured, in our plane-wave PAW DFT code. Each is under its method's name: the screened hybrid HSE06; DD-r²SCAN, which is r²SCAN with a share of 1/ε∞ = 0.265 of unscreened exact exchange; the middle-range hybrid HISS; or plain r²SCAN, whose gap is too narrow. The cell has 170 sites, on r²SCAN's lattice, with one mean-value k-point and smooth cutoffs centred on 510 eV (HSE06 and HISS) and 540 eV (DD-r²SCAN and r²SCAN). Each charge's start came from a search of many sites, shapes and spins in r²SCAN and HSE06. HSE06 relaxed those starts. To find two states that a downhill path joins, one charge's structure is then given the other charge and relaxed. Each method relaxed both states at those spins, and followed each along the line through the minima, with closed shells kept unpolarised. Lower electronic states were searched for at both minima's structures, and not at the other points. The points take a looser SCF tolerance than the default, which moved a test's energy by under 0.2 meV. Where the carrier leaves its orbital on the defect, the difference of the two curves is extended as a straight line. Levels have Kumagai and Oba's correction (Phys. Rev. B 89, 195205), and count from that method's own band edges. The ions beyond the cell are added, as a second vibration that a point charge displaces, to the relaxation energies, Huang–Rhys factors, light, barriers and cross-sections. Cross-sections follow Alkauskas, Yan and Van de Walle (Phys. Rev. B 90, 075202), on each method's anharmonic curves. All take HSE06's electron–phonon coupling with the bands within 26 meV of the edge, uncorrected for the cell's charge, and a point charge's Sommerfeld factor at HSE06's harmonic mean mass. That analysis is by our own code. There is no spin–orbit coupling, dispersion term, vibrational entropy or narrowing of the gap by vibrations.", "lab_check": {"result": "This kind missed most of the marks that were set before it was compared with measurements. Only its levels passed. The figures are HSE06's, mostly for Si, Ge and GaN, and no gate oxide or silicon nitride was checked.", "levels": "Passed in HSE06 and DD-r²SCAN, and missed in the other two. 55 of 57 were found, and missed by 0.13 eV on average (10% of the gap), and by up to 0.67. DD-r²SCAN's missed by 0.13, HISS's by 0.18 and r²SCAN's by 0.28. Differences within a host missed by 0.14 eV, which is 90% of their mean size, though those over 0.2 eV had the right sign in 93% of pairs. The only three in oxides (Ga₂O₃ and ZnO) were all about 0.4 eV too shallow (34 to 71% of their depth). HSE06's gaps of GaN and AlN are 8% too narrow, and the other hybrids' 5 to 16% too wide. Oxides' gaps may be further off.", "relaxation_energies": "Missed. 20 were too large by 0.17 eV on average (53% of the measured mean), as an offset and not a factor, and the other hybrids' were larger still. In GaN about 0.07 eV of that comes from how the measured ones are defined. Changes within a host were good to 28%, and those over 0.1 eV had the right sign in 96% of pairs. Ten phonon energies were 37% too low, largely as they leave out the ions beyond the cell.", "light": "Missed. All 16 energies were too low, by 0.45 eV on average (17%; DD-r²SCAN's missed by 12% and HISS's by 11%) and by up to 1.3 in ZnO, though changes over 0.2 eV within a host all had the right sign. Ten widths in GaN were within 11% on average, but their order was unreliable.", "cross_sections": "Missed badly. 30 of 44 got a value. The 16 that release under three times their relaxation energy were off by a median factor of 10, and by up to 10⁵. The other 14 were off by a median factor of about 6,000, and by up to 10¹⁰ or more, nearly all too low, as were all 7 at attractive centres.", "barriers": "Missed. The cross-sections' own had a value for only 11, which missed by 0.02 eV on average, or as much as their size. Of the 16 classical barriers on the curves, 8 were under 0.1 eV, and the rest were 0.12 to 2.3 eV. So a high barrier or a small cross-section here doesn't show that the real capture is slow."}, "known_error": "A random sample, of 69 levels of 25 defects, was repeated in HSE06 in a cell about twice as large, at one k-point. In gaps over 2 eV the levels moved by 0.3% of the gap on average, the relaxation energies by 1.5% of their mean and the barriers by 5% of theirs. In narrower gaps those were 1.3%, 7% and 27%, the last mostly in a few cases. Cross-sections typically moved under twofold, but at worst by over 10⁵ (in Ge). By the later, fuller set of those repeats, about one in nine distances between the minima, and one in seven Huang–Rhys factors, moved by 10% or more. Searching 26 crossings in all coordinates changed their barriers by about 20% of their mean, and lowered 5 by over 0.1 eV. In a small cell, VASP's HSE06 repeated 172 sums of the two relaxation energies to 0.3% of their mean in the wider gaps, and to 0.5% in the narrower. In one more it ended in another electronic state, and was 55% higher. A barrier that rests on an extended curve is rough. Searching 47 defects again, with three times the random moves, found a state that was over 0.1 eV lower at 5 of their 154 stable charges (3%), all in oxides.", "definitions": "Q is the mass-weighted distance along the straight line from the higher charge's minimum (x = 0) to the lower's (x = 1). A charge's relaxation energy is its energy at the other's structure above its own minimum. Its phonon energy is from the cell's curvature along Q about that minimum, and its Huang–Rhys factor counts the phonons in its relaxation. A barrier on the curves is the least classical energy at which the two states meet, with the carrier at its band's edge. Tunnelling or a crossing off the line can make a real activation energy far lower, and a repulsive centre's field adds to it. Marcus's is (released − λ)²/4λ, for the mean relaxation energy λ, where the two are within twofold. A capture is inverted if it releases more than the final charge's relaxation energy. Light's energies are vertical ones, between the level and that band's edge. They're given where they lie in the gap and both charges keep the carrier on the defect, and don't show that it glows. A width is at half height, for a Gaussian. It takes one vibration along the line for all those in the cell, and so is narrower than they would give wherever soft and stiff ones both take part. A cross-section is for direct capture by many phonons alone, into one final structure, and is the coefficient over √(3kT/m), with the density-of-states mass. It leaves out capture through excited or hydrogen-like states, other vibrations, Auger capture and light, so a real one can be far larger. The carrier is taken to be in its band, though many oxides trap holes by themselves. A host's atom between the sites, with an empty site beside it, has sometimes just swung aside by about 1 Å, with its bonds whole. A small v is a vacancy.", "notes_with_values_in_HSE06_unless_they_name_another_method": ["In this host HSE06 traps a hole with no defect, about 0.24 eV from its band's edge. So a defect binds one only by as much as its level is deeper than that.", "Some of these results are doubtful; see the notes after them."], "band_gap_eV": {"HSE06": 4.21, "DD-r²SCAN": 5.54, "HISS": 5.39, "r²SCAN": 3.02}, "level_above_valence_band_eV": {"HSE06": 1.1, "DD-r²SCAN": 1.54, "HISS": 1.42, "r²SCAN": 0.5}, "distance_between_the_minima_u½Å": {"HSE06": 2.17, "DD-r²SCAN": 2.27, "HISS": 2.32, "r²SCAN": 1.96}, "longest_move_of_an_atom_Å": {"HSE06": 0.14, "DD-r²SCAN": 0.14, "HISS": 0.15, "r²SCAN": 0.12}, "part_of_each_relaxation_energy_from_ions_beyond_the_cell_eV": 0.3, "states": [{"charge": 3, "net_spin_μB": 1, "relaxation_energy_eV": {"HSE06": 0.97, "DD-r²SCAN": 1.04, "HISS": 1.09, "r²SCAN": 0.85}, "phonon_energy_meV": {"HSE06": 35, "DD-r²SCAN": 36, "HISS": 36, "r²SCAN": 36}, "Huang_Rhys_factor": {"HSE06": 23.0, "DD-r²SCAN": 25.0, "HISS": 26.0, "r²SCAN": 19.0}}, {"charge": 2, "net_spin_μB": 2, "structure_in_HSE06": "One Re lies on a 6-fold site of Ga, with 6 O at 1.87 to 2.05 Å.", "relaxation_energy_eV": {"HSE06": 1.03, "DD-r²SCAN": 1.1, "HISS": 1.14, "r²SCAN": 0.9}, "phonon_energy_meV": {"HSE06": 36, "DD-r²SCAN": 36, "HISS": 36, "r²SCAN": 37}, "Huang_Rhys_factor": {"HSE06": 24.0, "DD-r²SCAN": 26.0, "HISS": 27.0, "r²SCAN": 20.0}}], "electron_capture": {"reaction": "Re_Ga(+3) + e⁻ → Re_Ga(+2)", "centre": "attractive", "energy_released_eV": {"HSE06": 3.1, "DD-r²SCAN": 4.01, "HISS": 3.97, "r²SCAN": 2.52}, "barrier_rests_on_an_extended_curve_in": "HSE06, DD-r²SCAN, HISS and r²SCAN", "Marcus's_barrier_eV": {"HSE06": 1.1, "DD-r²SCAN": 2.01, "HISS": 1.83, "r²SCAN": 0.78}, "emitted_light_eV": {"HSE06": 2.08, "DD-r²SCAN": 2.9, "HISS": 2.83, "r²SCAN": 1.62}, "its_width_at_0_K_eV": {"r²SCAN": 0.49}, "absorbed_light_that_frees_the_carrier_eV": {"HSE06": 4.08, "DD-r²SCAN": 5.05, "HISS": 5.06}, "doubts_on_the_cross_section": "In HSE06 the capture releases over three times its relaxation energy, where one vibration gives far too little, and other routes usually take over. The coupling along the line is very weak, as it is where symmetry forbids it, so other vibrations, or a band just past the edge, may carry the capture. An attractive centre often captures much faster through its hydrogen-like states.", "direct_multiphonon_cross_section_at_300_K_cm²": {"HSE06": "under 1e-24", "DD-r²SCAN": "under 1e-24", "HISS": "under 1e-24", "r²SCAN": 5.2e-23}, "in_HSE06": {"coupling_eV_per_u½Å": 0.002, "coupling_taken_at": "Re_Ga(+2)", "Sommerfeld_factor_at_300_K": 23.0}}, "hole_capture": {"reaction": "Re_Ga(+2) + h⁺ → Re_Ga(+3)", "centre": "repulsive", "energy_released_eV": {"HSE06": 1.1, "DD-r²SCAN": 1.54, "HISS": 1.42, "r²SCAN": 0.5}, "barrier_on_the_curves_eV": {"HSE06": 0.0, "DD-r²SCAN": 0.07, "HISS": 0.03, "r²SCAN": 0.04}, "Marcus's_barrier_eV": {"HSE06": 0.0, "DD-r²SCAN": 0.05, "HISS": 0.02, "r²SCAN": 0.04}, "emitted_light_eV": {"HSE06": 0.13, "DD-r²SCAN": 0.49, "HISS": 0.33}, "absorbed_light_that_frees_the_carrier_eV": {"HSE06": 2.13, "DD-r²SCAN": 2.64, "HISS": 2.56, "r²SCAN": 1.4}, "no_cross_section": "No usable electron–phonon coupling was obtained."}, "agreement_between_methods": {"the_level_lies": {"in the gap's lower half": "HSE06, DD-r²SCAN, HISS and r²SCAN"}, "the_lower_barrier_on_the_curves_is": {"the hole's": "HSE06, DD-r²SCAN, HISS and r²SCAN"}, "the_electron's_capture_is": {"inverted": "HSE06, DD-r²SCAN, HISS and r²SCAN"}, "the_hole's_capture_is": {"inverted": "HSE06, DD-r²SCAN and HISS", "not inverted": "r²SCAN"}, "range_of_λ_among_the_hybrids_as_percent_of_its_mean": 11}, "atoms_in_HSE06": {"orbital_that_takes_the_carrier": "By Löwdin's projections at x = 0.5 and one k-point, which can make like atoms differ, it has 59% on Re1 (mostly d), 12% on O2 (mostly p), 8% on O4 (mostly p) and 7% on O1 (mostly p), and 1% on the half of the atoms that is furthest from the defect.", "bonds_and_near_distances_that_change_most_Å_from_+3_to_+2": ["O1–Ga3 2.366 → 2.194", "Ga1–O2 2.139 → 2.006", "O1–Ga2 2.348 → 2.226", "O1–Re1 1.843 → 1.954", "O2–Re1 1.867 → 1.970", "Ga4–O1 1.995 → 1.927"], "columns": "atom | place at x = 0, in Å from the defect's middle | move to x = 1, in Å | moments at x = 0 and 1, in μB | Bader charges likewise", "nearest_atoms": ["Re1 | 0.00 0.00 0.00 | -0.04 -0.02 0.03 | 0.74 1.51 | 2.98 2.70", "O1 | 1.78 0.00 0.48 | 0.05 -0.03 0.12 | -0.01 0.04 | -1.18 -1.27", "O2 | 0.22 1.44 -1.17 | 0.04 0.08 0.01 | 0.06 0.12 | -1.15 -1.25", "O3 | 0.22 -1.44 -1.17 | 0.02 -0.01 0.02 | 0.06 0.04 | -1.15 -1.18", "O4 | -1.87 0.00 -0.27 | -0.07 0.02 -0.04 | -0.01 0.06 | -1.19 -1.24", "O5 | -0.22 -1.46 1.37 | 0.02 -0.06 0.04 | 0.04 0.05 | -1.28 -1.29", "O6 | -0.23 1.46 1.37 | 0.00 -0.01 0.01 | 0.03 0.03 | -1.28 -1.29", "Ga1 | -0.06 3.16 0.07 | 0.02 -0.04 -0.06 | 0.02 0.02 | 2.05 2.05", "Ga2 | 1.74 1.61 2.19 | 0.01 -0.04 -0.03 | 0.00 0.00 | 2.04 2.04", "Ga3 | 1.75 -1.62 2.20 | 0.00 0.05 -0.05 | 0.00 0.01 | 2.04 2.04", "Ga4 | 3.36 0.00 -0.73 | -0.08 0.01 0.07 | 0.00 0.01 | 1.98 1.98"]}, "curves_in_HSE06": {"columns": "x | Q in u½Å | the cell's energy in eV above its own minimum, of Re_Ga(+3) | of Re_Ga(+2). Brackets mark a point that the curve leaves out, as one charge's electrons are changing their state there or before it, and a dash one that wasn't obtained.", "points": ["-1.81 | -3.92 | 2.618 | –", "-1.35 | -2.93 | 1.415 | –", "-0.91 | -1.96 | 0.612 | (2.447)", "-0.45 | -0.97 | 0.146 | (1.417)", "0.00 | 0.00 | 0.000 | (0.732)", "0.25 | 0.54 | 0.044 | 0.418", "0.50 | 1.08 | 0.173 | 0.186", "0.75 | 1.63 | 0.384 | 0.046", "1.00 | 2.17 | 0.677 | 0.000", "1.43 | 3.11 | 1.376 | 0.141", "1.89 | 4.11 | (2.295) | 0.605", "2.35 | 5.10 | – | 1.409", "2.82 | 6.12 | – | 2.614"]}, "host_crystal": {"primitive_cell_Å": ["0.0000 3.0398 0.0000", "-1.3888 0.0000 5.6410", "6.1283 -1.5199 0.0022"], "supercell_matrix": [[-2, -2, -1], [-4, 1, 0], [1, -1, -2]], "nearest_image_Å": 12.6, "means_over_directions_in_r²SCAN": {"optical_permittivity": 3.78, "static_permittivity": 11.0, "mean_longitudinal_optical_phonon_meV": 80}, "masses_of_one_band_and_valley_in_HSE06": {"electron": {"density_of_states": 0.27, "harmonic_mean": 0.27}, "hole": {"density_of_states": 3.7, "harmonic_mean": 3.6}}}, "notes_on_the_results": {"notes_with_values_in_HSE06_unless_they_name_another_method": ["In HSE06, DD-r²SCAN and HISS the carrier changes its orbital on the defect between the minima. The curves keep to one orbital, so barriers beyond that change are less sure."]}, "run_times": ["HSE06 relaxation and search for lower electronic states in our DFT code, 3 runs (170 atoms): 31 to 51 s each on one H100.", "HSE06 in our DFT code: both charges' relaxations, the points of both curves, and the searches for lower electronic states (170 atoms): 362 s on one H100.", "HSE06 relaxation of the perfect supercell, and band edges in the primitive cell, in our DFT code (170 atoms): 19 s on one H200.", "HSE06 electron–phonon couplings with the band edges in our DFT code (170 atoms): 237 s on one H100.", "DD-r²SCAN in our DFT code: both charges' relaxations, the points of both curves, and the searches for lower electronic states (170 atoms): 480 s on one H100.", "DD-r²SCAN relaxation of the perfect supercell, and band edges in the primitive cell, in our DFT code (170 atoms): 17 s on one H200.", "HISS in our DFT code: both charges' relaxations, the points of both curves, and the searches for lower electronic states (170 atoms): 457 s on one H100.", "HISS relaxation of the perfect supercell, and band edges in the primitive cell, in our DFT code (170 atoms): 51 s on one H200.", "r²SCAN in our DFT code: both charges' relaxations, the points of both curves, and the searches for lower electronic states (170 atoms): 1,488 s on 32 vCPUs (AMD EPYC 9755).", "r²SCAN relaxation of the perfect supercell, and band edges in the primitive cell, in our DFT code (170 atoms): 20 s on 32 vCPUs (AMD EPYC)."]}